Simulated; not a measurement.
{"formula": "FeZnSb2", "space_group": "P-3m1", "property": "Mössbauer parameters", "of": {"nucleus": "121Sb"}, "method": {"name": "r²SCAN", "program": "dft", "known_error": "In our tests its isomer shifts missed 16 measured ones by 0.5 mm/s on average, and its quadrupole couplings missed 83 measured ones of various elements, three of them Sb's, by 10% in the median."}, "notes": ["The parameters are for atoms at rest. Velocities are for the γ ray of 37.13 keV. The coupling is eQVzz, for the ground level's tabulated quadrupole moment Q of −543 mb (Stone, IAEA, INDC(NDS)-0833, 2021).", "The hyperfine field rests on the calculated magnetic order, leaves out its orbital and dipolar parts, and isn't given as a value. At Sb in Pd₂MnSb it was 15% too large (Phys. Rev. C 13, OSTI 7362589).", "The isomer shift is against InSb, from the density at the nucleus by a straight line that is fitted to the measured shifts of 16 sites. In our tests that line put InSb itself at +0.47 mm/s, and not at zero. How well it ranks similar crystals hasn't been tested.", "Spin–orbit coupling is left out, which can move the gradients at and beside Sb. In our tests it moved some heavy elements' by next to nothing, and Bi's in Bi₂Se₃ by over half.", "The gradients are those of the magnetic state, whose order, uneven filling of the orbitals or slight distortion can give a site a gradient or an asymmetry that the structure's symmetry forbids.", "The remaining notes are on the crystal's structure and ground state.", "r²SCAN puts the magnetic metals Cr, Fe and Co too low in energy beside many of their compounds, so one that has been made can seem unstable, most of all where that element is among its competing phases.", "A non-collinear magnetic order, of which none was calculated, may be lower.", "r²SCAN can give a metal moments that are too large, or that the real one lacks, and can choose the wrong order."], "caution": "The crystal's structure or ground state is in some doubt; see the notes after the results.", "values": {"sites": {"Sb": {"isomer_shift_mm_per_s": -0.86, "quadrupole_coupling_mm_per_s": -2.4, "Vzz_1e21_V_per_m2": 5.48, "asymmetry": 0.07, "Vzz_axis": "at 61° to its shortest bond (to Fe)", "contact_hyperfine_field_T": null}}}, "structure": {"cell": {"a": 4.291, "c": 5.183}, "sites": [["Fe", "1a", 0, 0, 0], ["Zn", "1b", 0, 0, 0.5], ["Sb", "2d", "1/3", "2/3", 0.2156]], "relaxed_in": "r²SCAN", "starting_structure": "a calculated one from the Materials Project"}, "ground_state": {"method": "r²SCAN", "program": "dft", "energy_above_hull_meV_per_atom": 150, "magnetic_order": "antiferromagnetic"}, "notes_on_the_results": {"notes": ["At Sb the calculation gives a contact hyperfine field of size 9.9 T.", "By Löwdin's projections, Sb's valence shell holds 1.81 s and 3.74 p electrons, of which the p orbital along the axis of Vzz holds 1.21 electrons, and the two across it 1.27 each on average. These counts move charge from anions to cations, so they compare only between sites with like neighbours, and to about 0.03 electron. In our tests an imbalance of under 0.2 electron followed the gradient poorly. In a few test crystals an s electron was worth about −19 mm/s of shift, and a p electron +1.", "The remaining notes are on the crystal's structure and ground state.", "In its magnetic order, a distortion strains the crystal by up to 0.8%, which is averaged out in the structure that is given."]}, "run_times": {"this_property": ["r²SCAN single point with electric field gradients, 2 runs (8 atoms, spin-polarised): 34 s (1,152 k-points) and 45 s (2,400 k-points) on 16 vCPUs (AMD EPYC).", "r²SCAN single point (8 atoms, 2,048 k-points, spin-polarised): 94 s on 16 vCPUs (AMD EPYC).", "Together these used 46 vCPU-minutes."]}}